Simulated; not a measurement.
{"formula": "Na3AgNp3S8", "space_group": "R-3m", "property": "band gap", "method": {"name": "HSE06, without phonons or spin–orbit coupling", "program": "dft", "known_error": "We have no test on such magnets, and in our tests on four magnetic dioxides of actinides HSE06 missed the measured gap by 0.3 eV on average."}, "notes": ["Whether the gap is direct is judged in the zone of the magnetic cell, which is twice as large as the crystal's primitive cell and folds its bands.", "Spin–orbit coupling, which is left out, splits a partly filled f shell, and may change this gap markedly.", "The remaining notes are on the crystal's structure and ground state.", "A partly filled 5f shell has several states in r²SCAN, and a calculation can end in one that is up to 0.1 eV per atom above the lowest, with another gap and another ranking of the magnetic orders.", "The ground state's moments on neptunium are the spins alone, without the orbital moments that spin–orbit coupling brings. The real moments on neptunium, and their order, may be quite different, or they may vanish.", "r²SCAN puts the filled 5f levels of neptunium too high and the empty ones too low, so the real gap may be much wider than r²SCAN's.", "r²SCAN can choose the wrong magnetic order, or give one to a crystal that really has none."], "caution": "The crystal's structure or ground state is in some doubt; see the notes after the results.", "values": {"band_gap_eV": 1.34, "gap_type": "indirect", "least_direct_gap_eV": 1.38, "band_gap_with_spin_orbit_eV": null}, "structure": {"cell": {"a": 7.921, "c": 19.792}, "sites": [["Na", "9d", 0.5, 0, 0.5], ["Ag", "3a", 0, 0, 0], ["Np", "9e", 0.5, 0, 0], ["S", "6c", 0, 0, 0.2545], ["S", "18h", 0.1589, 0.8411, 0.5918]], "relaxed_in": "r²SCAN", "starting_structure": "a calculated one from the Alexandria database"}, "ground_state": {"method": "r²SCAN", "program": "dft", "energy_above_hull_meV_per_atom": 69, "band_gap_eV": 0.47, "band_gap_with_spin_orbit_eV": 0.4, "magnetic_order": "antiferromagnetic", "kind_of_order_is_decided_in_this_method": false}, "notes_on_the_results": {"notes": ["HSE06 with spin–orbit coupling isn't set up here for magnets. The change that the coupling makes in r²SCAN would leave a gap of 1.26 eV, but what it does to this partly filled shell there needn't hold in HSE06.", "The remaining notes are on the crystal's structure and ground state.", "The magnetic order is undecided, since the lowest states are too close to rank with confidence.", "The gap depends on the order: in r²SCAN and on the same k-points, another state, with a net moment of 3.0 μB per formula unit, has a gap that is 0.15 eV narrower.", "The ground state's band edges weren't searched for again with spin–orbit coupling, so its gap with that may be too wide."]}, "run_times": {"this_property": ["HSE06 single point with band energies, with its SCF unconverged, 2 runs (30 atoms, 12 k-points, bands at 6 k-points, spin-polarised): 4.9 to 7.0 min each on 32 vCPUs (Intel Xeon).", "PBEsol+U single point, 2 runs (30 atoms, 4 k-points, spin-polarised): 1.7 to 7.9 min each on 4 vCPUs (Intel Xeon).", "PBEsol+U search for the lowest filling of the orbitals (30 atoms, 4 k-points, spin-polarised, light settings): 15 min on 4 vCPUs (Intel Xeon).", "HSE06 single point with band energies (30 atoms, 12 k-points, bands at 6 k-points, spin-polarised): 19 min on 32 vCPUs (Intel Xeon).", "Together these used 18 vCPU-hours."]}}